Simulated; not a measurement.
{"property": "core-level binding energies and their shifts (XPS)", "surface": "bare C54-TiSi₂(001)", "species": "TaCl5 (tantalum pentachloride), after a reaction on the surface. It is split into Cl4Ta (bonded to the surface's Si and Ti) and Cl (bonded to the surface's Ti). Within the adsorbate 1 Ta–Cl bond opened.", "structure_from": "r²SCAN+rVV10 in our DFT code relaxed it, after a search with a learned potential. That search was for the whole adsorbate and met this product on the way, so other products may lie lower, and the barrier to it wasn't calculated. In that functional it lies at -5.79 eV from the clean slab and the free adsorbate.", "series": ["Core levels of the products of the adsorption of compounds of Ta on bare C54-TiSi₂(001), changing the ligands", "Core levels of the products of the adsorption of the compounds MCl5 on bare C54-TiSi₂(001), changing the central atom M", "Core levels of the products of the adsorption of TaCl5 on bare silicides and aluminides, changing the compound"], "slab": "The slab was cut from the bulk crystal, with 4 atomic layers. The lowest 2 are held at the bulk's places. Here its cell has 32 Ti, 64 Si, Ta and 5 Cl in all, on 1.57 nm², which makes 0.64 of the added species per nm². This four-layer slab takes a slight (2×1) distortion, which is calculated and not a measured one. The clean face is metastable, as a rearranged form of a slab of 96 atoms lies about 1.1 eV lower in r²SCAN+rVV10.", "definition": "A binding energy is the energy that takes one electron out of that atom's core shell, with the other electrons relaxed and the nuclei held, as in the main line of an X-ray photoelectron spectrum (XPS). It counts from the Fermi level. For a shift from a gas, the clean face's work function is added. A shift is this line less the other, so that a positive one is a higher binding energy. Its initial-state part is the change in the depth of the shell's Kohn–Sham level without a hole, and its final-state part is the rest, which is negative where the hole is better screened. Satellites, multiplets and vibrations are left out.", "method": "Plane-wave PAW DFT in VASP 6.6.1, in r²SCAN, RPBE and PBEsol, all on that one structure, with a cutoff of 450 eV, real-space projectors, Gaussian smearing of 0.15 eV, a Γ-centred 3×3 mesh, and the Coulomb kernel cut off across the vacuum. The PAW files are Ti_sv, Si_GW, Ta_pv and Cl_GW. Each energy is the difference of two self-consistent total energies, with and without the hole (ΔSCF). The hole is spherical and has no spin, and the rest of the core is frozen. The runs have no spin. The electron goes to the Fermi level. Our own classical correction, for a charge and its mirror image with the calculated dipole, takes out the repulsion of the hole's periodic images. Charges are Bader's, from critic2, and count the hole's own. They're only a rough guide to a shift, since a hole makes its atom's basin swell, and the border between two atoms of one element moves easily. So a species' gain of Bader electrons overstates what the hole draws from the slab, most of all where its atom is bonded to the surface. A bond here is a distance within about 0.4 Å of the sum of two covalent radii.", "scale": "The calculation gives only differences, so each functional is made to match one measured line of each element, which no shift depends on: Ta 4f7/2 at 21.6 eV from the Fermi level in tantalum (as given by the X-Ray Data Booklet); Cl 2p3/2 at 207.39 eV in HCl gas (as given by Beach, 1985); Ti 2p3/2 at 453.8 eV from the Fermi level in titanium (as given by the X-Ray Data Booklet); Si 2p3/2 at 107.1 eV in SiH4 gas (our estimate from the 107.3 eV that Ozaki et al., 2016 give for Si 2p, which we take for the doublet's centre).", "known_errors": "Our lab check was on faces of metals, clean and with atoms or small molecules. r²SCAN missed 19 measured shifts of the substrate's own top atoms by 0.07 eV on average, or 20% of their mean size (RPBE by 0.06 eV and PBEsol by 0.06 eV), and by 0.1 at most, and had the right sign in 15 of the 15 of 0.2 eV or more. It missed 34 binding energies by 0.20 eV on average, or 0.05% (RPBE by 0.26 eV and PBEsol by 0.27 eV), and by 0.7 at most. In a change of those from one species or surface to another it missed by 0.29 eV, or 23% of the changes' mean size. That met our own marks. It had no case like this one, with such a species on this sort of substrate, so these values' errors may be larger. A transition metal's own line in a compound is less sure: r²SCAN missed 6 measured shifts of Ti, Cr, Fe and Co between gases by 0.45 eV on average, or 18% (HSE06 by 0.30 eV). The scale of Ta and Ti is set in a metallic crystal, and carries over to other materials less well. On such scales r²SCAN's binding energies of gases were off from measurements by -0.1 to +0.1 eV for Sn, -1.2 to -0.3 eV for Ti, -1.1 to -0.3 eV for Cr, +0.3 to +0.4 eV for Fe and +0.2 to +0.9 eV for Co (at most 0.3%), and no other element was tested. A distance between such a line and another element's has that error too, and shifts between like compounds should be surer. On the molecules by which we chose the PAW files, r²SCAN's shifts differed on average from those of all-electron PySCF, whose whole core relaxes, by 0.19 eV for Ta (6%; 3 molecules; 0.07 eV in the final-state part alone), 0.09 eV for Cl (3%; 7 molecules; 0.03 eV in the final-state part alone), 0.09 eV for Ti (3%; 3 molecules; 0.10 eV in the final-state part alone) and 0.18 eV for Si (7%; 6 molecules; 0.11 eV in the final-state part alone). In tests on Al, Cu or Ru, a line moved by 0.02 eV on average and 0.07 at most with the holes twice as far apart, at the same coverage (6 holes, in PBEsol); by 0.01 eV on average and 0.02 at most with a finer k-mesh (6 holes, in PBEsol); by 0.04 eV on average and 0.14 at most with a cutoff of 600 eV and exact projectors (6 holes, in r²SCAN). At the top of a tall species the holes' distance moved one by 0.11 eV. No thicker slab of a metal was tested. No shift of a surface species from a free molecule was checked against measurements, and such a one also has the error of the face's vacuum level. The lines are for this coverage, and include the field of the species in the other cells. In three PBEsol tests outside metals, a quarter of the coverage moved a line by 0.14 to 0.37 eV, or 14 to 27% of the species' change to the vacuum level. A line also depends on its structure: bonds 0.02 Å shorter moved one molecule's Hf 4f by 0.22 eV.", "substrate": {"about": "Its own lines are of a hole in a supercell of 108 atoms of the bulk crystal, at the slab's calculated lattice. The scales' crystals have lattices of their own, so even a pure metal's line can differ a little from the one that sets its scale.", "binding_energy_eV": {"Ti 2p3/2": {"r²SCAN": 453.35, "RPBE": 453.39, "PBEsol": 453.36}, "Si 2p3/2": {"r²SCAN": 98.97, "RPBE": 99.08, "PBEsol": 99.16}}, "clean_face's_work_function_eV": {"r²SCAN": 3.76, "RPBE": 3.66, "PBEsol": 3.84}, "work_function_with_the_species_in_r²SCAN_eV": 4.45}, "lines": [{"line": "Ta 4f7/2", "atom": "Ta1", "which_is": "Ta in Cl4Ta, bonded to 4 Cl, and to 2 Si and 2 Ti of the surface", "atoms_like_it_with_itself": 1, "bond_lengths_ang": {"Cl": [2.43, 2.43, 2.49, 2.53], "surface Si": [2.5, 2.51], "surface Ti": [3.08, 3.08]}, "height_over_the_clean_face's_outermost_heavy_atom_ang": 2.0, "binding_energy_eV": {"r²SCAN": 23.58, "RPBE": 23.41, "PBEsol": 23.36}, "shifts": [{"from": "free TaCl5's Ta bonded to 5 Cl", "eV": {"r²SCAN": -6.5, "RPBE": -6.23, "PBEsol": -6.05}, "initial-state_part_in_r²SCAN_eV": -3.31, "final-state_part_in_r²SCAN_eV": -3.19}], "in_r²SCAN": {"bader_charge_without_and_with_the_hole_e": [1.42, 0.85], "species'_gain_of_bader_electrons_with_the_hole": 1.41, "correction_for_the_hole's_images_already_included_eV": 0.0}}, {"line": "Cl 2p3/2", "atom": "Cl2", "which_is": "Cl, bonded to Ti of the surface", "atoms_like_it_with_itself": 1, "bond_lengths_ang": {"surface Ti": [2.26]}, "height_over_the_clean_face's_outermost_heavy_atom_ang": 2.4, "binding_energy_eV": {"r²SCAN": 198.06, "RPBE": 198.09, "PBEsol": 198.13}, "shifts": [{"from": "free TaCl5's Cl bonded to Ta (the mean of 5 such atoms, at 205.97 eV in r²SCAN, which lie from 205.54 to 206.26)", "eV": {"r²SCAN": -4.15, "RPBE": -4.11, "PBEsol": -3.99}, "initial-state_part_in_r²SCAN_eV": -1.96, "final-state_part_in_r²SCAN_eV": -2.19}], "in_r²SCAN": {"bader_charge_without_and_with_the_hole_e": [-0.63, -0.01], "species'_gain_of_bader_electrons_with_the_hole": 0.45, "correction_for_the_hole's_images_already_included_eV": -0.02}}, {"line": "Cl 2p3/2", "atom": "Cl3", "which_is": "Cl in Cl4Ta, bonded to Ta, and to Ti of the surface", "atoms_like_it_with_itself": 1, "bond_lengths_ang": {"Ta": [2.53], "surface Ti": [2.9]}, "height_over_the_clean_face's_outermost_heavy_atom_ang": 2.5, "binding_energy_eV": {"r²SCAN": 198.83, "RPBE": 198.83, "PBEsol": 198.88}, "shifts": [{"from": "free TaCl5's Cl bonded to Ta (the mean of 5 such atoms, at 205.97 eV in r²SCAN, which lie from 205.54 to 206.26)", "eV": {"r²SCAN": -3.38, "RPBE": -3.37, "PBEsol": -3.24}, "initial-state_part_in_r²SCAN_eV": -1.17, "final-state_part_in_r²SCAN_eV": -2.21}], "in_r²SCAN": {"bader_charge_without_and_with_the_hole_e": [-0.66, -0.04], "species'_gain_of_bader_electrons_with_the_hole": 0.61, "correction_for_the_hole's_images_already_included_eV": -0.01}}, {"line": "Cl 2p3/2", "atom": "Cl4", "which_is": "Cl in Cl4Ta, bonded to Ta, and to Ti of the surface", "atoms_like_it_with_itself": 2, "bond_lengths_ang": {"Ta": [2.43], "surface Ti": [2.43]}, "height_over_the_clean_face's_outermost_heavy_atom_ang": 2.4, "binding_energy_eV": {"r²SCAN": 199.4, "RPBE": 199.37, "PBEsol": 199.4}, "shifts": [{"from": "free TaCl5's Cl bonded to Ta (the mean of 5 such atoms, at 205.97 eV in r²SCAN, which lie from 205.54 to 206.26)", "eV": {"r²SCAN": -2.81, "RPBE": -2.83, "PBEsol": -2.72}, "initial-state_part_in_r²SCAN_eV": -0.65, "final-state_part_in_r²SCAN_eV": -2.16}], "in_r²SCAN": {"bader_charge_without_and_with_the_hole_e": [-0.64, -0.06], "species'_gain_of_bader_electrons_with_the_hole": 0.67, "correction_for_the_hole's_images_already_included_eV": -0.01}}, {"line": "Cl 2p3/2", "atom": "Cl5", "which_is": "Cl in Cl4Ta, bonded to Ta", "atoms_like_it_with_itself": 1, "bond_lengths_ang": {"Ta": [2.49]}, "height_over_the_clean_face's_outermost_heavy_atom_ang": 2.5, "binding_energy_eV": {"r²SCAN": 198.79, "RPBE": 198.79, "PBEsol": 198.84}, "shifts": [{"from": "free TaCl5's Cl bonded to Ta (the mean of 5 such atoms, at 205.97 eV in r²SCAN, which lie from 205.54 to 206.26)", "eV": {"r²SCAN": -3.41, "RPBE": -3.4, "PBEsol": -3.28}, "initial-state_part_in_r²SCAN_eV": -1.22, "final-state_part_in_r²SCAN_eV": -2.19}], "in_r²SCAN": {"bader_charge_without_and_with_the_hole_e": [-0.66, -0.04], "species'_gain_of_bader_electrons_with_the_hole": 0.62, "correction_for_the_hole's_images_already_included_eV": -0.02}}, {"line": "Ti 2p3/2", "atom": "Ti6", "which_is": "surface Ti bonded to 8 Si, and to Cl and Ta of the species", "atoms_like_it_with_itself": 2, "bond_lengths_ang": {"Si": "2.57 to 2.87", "species Cl": [2.43], "species Ta": [3.08]}, "height_over_the_clean_face's_outermost_heavy_atom_ang": 0.0, "binding_energy_eV": {"r²SCAN": 454.01, "RPBE": 453.99, "PBEsol": 453.96}, "shifts": [{"from": "the substrate's own line", "eV": {"r²SCAN": 0.66, "RPBE": 0.6, "PBEsol": 0.6}, "initial-state_part_in_r²SCAN_eV": 0.96, "final-state_part_in_r²SCAN_eV": -0.3}], "in_r²SCAN": {"bader_charge_without_and_with_the_hole_e": [1.33, 0.93], "correction_for_the_hole's_images_already_included_eV": 0.0}}, {"line": "Si 2p3/2", "atom": "Si7", "which_is": "surface Si bonded to Si and 4 Ti, and to Ta of the species", "atoms_like_it_with_itself": 2, "bond_lengths_ang": {"Si": [2.42], "Ti": [2.52, 2.62, 2.75, 2.8], "species Ta": [2.5]}, "height_over_the_clean_face's_outermost_heavy_atom_ang": -0.1, "binding_energy_eV": {"r²SCAN": 99.07, "RPBE": 99.16, "PBEsol": 99.24}, "shifts": [{"from": "the substrate's own line", "eV": {"r²SCAN": 0.1, "RPBE": 0.08, "PBEsol": 0.09}, "initial-state_part_in_r²SCAN_eV": 0.06, "final-state_part_in_r²SCAN_eV": 0.04}], "in_r²SCAN": {"bader_charge_without_and_with_the_hole_e": [-0.47, -1.1], "correction_for_the_hole's_images_already_included_eV": 0.0}}, {"line": "Ti 2p3/2", "atom": "Ti8", "which_is": "surface Ti bonded to 8 Si, and to Cl of the species", "atoms_like_it_with_itself": 2, "bond_lengths_ang": {"Si": "2.56 to 2.83", "species Cl": [2.9]}, "height_over_the_clean_face's_outermost_heavy_atom_ang": 0.0, "binding_energy_eV": {"r²SCAN": 453.96, "RPBE": 453.94, "PBEsol": 453.91}, "shifts": [{"from": "the substrate's own line", "eV": {"r²SCAN": 0.61, "RPBE": 0.55, "PBEsol": 0.55}, "initial-state_part_in_r²SCAN_eV": 0.95, "final-state_part_in_r²SCAN_eV": -0.34}], "in_r²SCAN": {"bader_charge_without_and_with_the_hole_e": [1.28, 0.89], "range_of_the_like_atoms'_initial-state_shifts_from_this_one_eV": [0.0, 0.29], "correction_for_the_hole's_images_already_included_eV": 0.0}}], "agreement_of_the_functionals": {"shifts_whose_sign_they_agree_on": 7, "shifts_whose_sign_they_disagree_on": 0, "other_shifts_within_0.1_eV_of_zero_in_one_or_more": 1, "their_mean_span": "0.14 eV, or 5% of the shifts' mean size"}, "clean_face's_top_atoms'_binding_energies_in_r²SCAN_eV": ["Si bonded to 2 Si and 4 Ti, 0.1 Å deep: 99.04", "Ti bonded to 8 Si, 0.1 Å deep: 453.74", "Ti bonded to 10 Si, 2.2 Å deep: 453.35", "Ti bonded to 10 Si, 2.1 Å deep: 453.68", "Si bonded to 2 Si and 5 Ti, 2.2 Å deep: 99.11"], "structure": {"about": "In Å, with z along the outward normal. The atoms with lines are numbered, and the rest of the species and the slab's nearest atoms follow.", "cell_ang": [[12.547, 0.0, 0.0], [-1.763, 12.492, 0.0], [0.0, 0.0, 20.0]], "atoms": ["Ta1 0.00 0.00 0.00", "Cl2 4.84 3.83 0.37", "Cl3 2.41 -0.61 0.47", "Cl4 0.55 2.32 0.45", "Cl5 -2.35 0.59 0.56", "Ti6 0.42 2.31 -1.98", "Si7 1.31 -0.15 -2.12", "Ti8 3.98 -0.76 -1.96", "Cl -0.50 -2.33 0.46", "Ti 4.92 3.88 -1.89", "Si 0.87 1.06 -4.18", "Ti -0.46 -2.32 -1.97", "Si -1.37 0.13 -2.10", "Ti 1.76 -1.57 -4.15", "Si 3.21 1.68 -2.15", "Si -0.04 3.67 -4.15", "Si 3.55 0.50 -4.20", "Si 4.47 -2.07 -4.17", "Si 4.86 -3.27 -2.06", "Si 5.81 1.21 -2.01", "Si 6.67 -1.24 -2.02", "Si -0.46 4.97 -2.03", "Si 2.09 4.58 -2.11", "Si 2.29 -3.03 -2.13", "Si -2.32 3.04 -2.12", "Ti -4.04 0.76 -1.98", "Si -0.93 -1.06 -4.17", "Ti -1.82 1.57 -4.13", "Ti 2.67 3.13 -4.14", "Ti 6.24 0.00 -4.21"]}, "run_times": ["the ground state of a slab in VASP, in PBEsol and then RPBE and then r²SCAN (102 atoms): 2,959 s on 16 vCPUs (AMD EPYC).", "a core hole of a slab in VASP, in PBEsol and then RPBE and then r²SCAN, 8 runs (102 atoms): 2,465 to 5,564 s each on 16 vCPUs (AMD EPYC, Intel Xeon)."]}